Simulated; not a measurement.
{"formula": "Na3Ti2VO6", "space_group": "P-1", "property": "Bader charges", "method": {"name": "r²SCAN+U (U = 1.4 eV on Ti and 1 eV on V), with Bader's analysis of the density", "program": "our DFT code", "known_error": "In our tests on over 100 crystals, our DFT code's and VASP's mean charges of an element differed by 0.01 e in the median, and by about 0.3 e at most, in perchlorates, where our DFT code's match a calculation with all the electrons."}, "notes": ["Sites are numbered by element in the order of the structure's list, and are given only where an element's atoms differ by 0.05 e or more.", "A Bader charge is not an oxidation state: in a salt it's usually smaller, and in an alloy it also counts how the atoms share the space.", "Our own script averages the atoms' charges, and gives any maximum of the density on a bond between two like atoms of a non-metal or metalloid to those atoms.", "The remaining notes are on the crystal's structure and ground state.", "In our tests on oxides, the gap in r²SCAN with a U missed measured ones by 0.5 eV on average, and was about as often too wide as too narrow.", "r²SCAN+U can choose the wrong magnetic order, or give one to a crystal that really has none.", "With a U, an order of the d orbitals can distort a crystal far more than it really does."], "caution": "The crystal's structure or ground state is in some doubt; see the notes after the results.", "values": {"mean_charges_e": {"Na": 0.86, "Ti": 2.14, "V": 1.55, "O": -1.4}, "charges_of_unlike_sites_e": {"Ti1": 2.28, "Ti2": 2.01}, "mean_basin_volumes_Å3": {"Na": 7.6, "Ti": 7.7, "V": 9.5, "O": 13.6}}, "structure": {"cell": {"a": 6.116, "b": 6.424, "c": 7.066, "alpha": 72.53, "beta": 77.51, "gamma": 89.98}, "sites": [["Na", "2i", 0.0818, 0.3288, 0.1726], ["Na", "2i", 0.2527, 0.9999, 0.4991], ["Na", "2i", 0.4173, 0.6652, 0.8264], ["Ti", "2i", 0.0788, 0.8216, 0.1754], ["Ti", "2i", 0.4168, 0.1714, 0.8269], ["V", "2i", 0.242, 0.5007, 0.4986], ["O", "2i", 0.0077, 0.7458, 0.4677], ["O", "2i", 0.1506, 0.9446, 0.8585], ["O", "2i", 0.1564, 0.3878, 0.8226], ["O", "2i", 0.319, 0.615, 0.1739], ["O", "2i", 0.3306, 0.0539, 0.1401], ["O", "2i", 0.4923, 0.2668, 0.53]], "relaxed_in": "r²SCAN+U (U = 1.4 eV on Ti and 1 eV on V)", "starting_structure": "a calculated one from the Alexandria database"}, "ground_state": {"method": "r²SCAN+U", "program": "our DFT code", "energy_above_hull_meV_per_atom": 0, "magnetic_order": "antiferromagnetic", "kind_of_order_is_decided_in_this_method": false}, "notes_on_the_results": {"notes": ["The remaining notes are on the crystal's structure and ground state.", "The crystal's relaxation began in space group C2/m with 12 atoms in the primitive cell, and didn't keep that symmetry.", "The lowest calculated mixture of competing phases rests on the fitted energy of V, with which that metal's compounds are usually off by 0.1 eV for each of its atoms, and seldom by over 0.3. Alloys and other metal-rich compounds of V are left out in r²SCAN+U, and one of them might lower the mixture.", "Against the structure on which the magnetic orders were first compared, the lowest one's relaxation shifts atoms by up to 0.08 Å."]}, "run_times": {"this_property": ["Our DFT code, r²SCAN+U single point with Bader charges (48 atoms, 72 k-points, spin-polarised): 3.2 min on 16 vCPUs (Intel Xeon)."]}}